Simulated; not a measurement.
{"formula": "Rh2MnAl", "space_group": "P4/mmm", "property": "electric field gradients and quadrupole couplings", "method": {"name": "r²SCAN", "program": "dft", "known_error": "In our tests on 74 crystals, none a known magnet or with a U, 83 quadrupole couplings lay typically 10% from the measured ones, but small ones can be far off, and in four salts with nearly degenerate d orbitals Fe's Mössbauer splittings were mostly 1.6 to 3 times too large."}, "notes": ["The gradients are for atoms at rest. Vzz is the tensor's principal value of largest size. A coupling is the size of eQVzz/h, for the isotope's tabulated quadrupole moment Q (Stone, IAEA, INDC(NDS)-0833, 2021).", "The gradients are those of the magnetic state, whose order, uneven filling of the orbitals or slight distortion can give a site a gradient or an asymmetry that the structure's symmetry forbids. Where it makes a site's atoms differ, the largest is given. An NQR line leaves out the hyperfine field of that order, which would split it.", "The remaining notes are on the crystal's structure and ground state.", "r²SCAN can give a metal moments that are too large, or that the real one lacks, and can choose the wrong order."], "caution": "Some of these results are doubtful; see the notes after them.", "structure": {"cell": {"a": 2.988, "c": 6.101}, "sites": [["Rh", "2g", 0, 0, 0.2608], ["Mn", "1c", 0.5, 0.5, 0], ["Al", "1d", 0.5, 0.5, 0.5]], "relaxed_in": "r²SCAN", "starting_structure": "a calculated one from the Open Quantum Materials Database"}, "values": {"sites": {"Rh": {"Vzz_1e21_V_per_m2": 0.63, "asymmetry": 0.26}, "Mn": {"Vzz_1e21_V_per_m2": 0.56, "asymmetry": 0.34, "isotope": "55Mn", "quadrupole_coupling_size_MHz": 4.47, "highest_NQR_line_MHz": 1.31}, "Al": {"Vzz_1e21_V_per_m2": -0.45, "asymmetry": 0.03, "Vzz_axis": "along c", "isotope": "27Al", "quadrupole_coupling_size_MHz": 1.6, "highest_NQR_line_MHz": 0.479}}}, "ground_state": {"method": "r²SCAN", "program": "dft", "energy_above_hull_meV_per_atom": 15, "magnetic_order": "antiferromagnetic"}, "notes_on_the_results": {"notes": ["By Löwdin's projections, Al's p orbital along the axis of Vzz holds 0.83 electrons, and the two across it 0.72 each on average. These counts move charge from anions to cations, so they compare only between sites with like neighbours, and to about 0.03 electron. In our tests an imbalance of under 0.2 electron followed the gradient poorly.", "At Rh and Mn, a coarser mesh of k-points may change the gradient by up to a quarter, or by 0.04 × 10²¹ V/m² where it is small.", "The remaining notes are on the crystal's structure and ground state.", "The crystal lies 15 meV per atom above another structure of this formula, one from the Materials Project in space group Fm-3m.", "In its magnetic order, a distortion shifts atoms by up to 0.02 Å, which is averaged out in the structure that is given."]}, "run_times": {"this_property": ["r²SCAN single point with electric field gradients, 2 runs (16 atoms, spin-polarised): 48 s (384 k-points) and 95 s (864 k-points) on 16 vCPUs.", "r²SCAN single point (16 atoms, 1,024 k-points, spin-polarised): 1.9 min on 16 vCPUs (AMD EPYC).", "Together these used 69 vCPU-minutes."]}}